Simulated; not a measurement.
{"formula": "K2LiBi", "space_group": "Cmcm", "property": "relaxed structure and formation energy", "method": {"name": "r²SCAN+rVV10", "program": "dft"}, "notes": ["A learned potential took the relaxation's first steps, and DFT finished it. No distortion of lower symmetry was looked for, except any that an order of spins or orbitals brings, so the crystal may be unstable against one.", "The values with spin–orbit coupling rest on a further run, with no atom moved. All the others leave it out.", "The hull is built from a list of measured and predicted phases of these elements, in the same method. Most of those were relaxed by a learned potential and then loosely by DFT, which in a few left the potential's cell as it was.", "Without spin–orbit coupling, which lowers free atoms of Tl, Pb, Bi and Po, the cohesive energy is too high.", "The formation energy is relative to bcc K, bcc Li and rhombohedral Bi.", "Our list of phases has no other structure of this formula, so none was compared.", "Its two gaps alone don't show whether spin–orbit coupling has inverted the bands.", "Without spin–orbit coupling, the gap in r²SCAN+rVV10 of a compound of Pb, Bi or Po can be far wider than the real one, as it is in PbTe and Bi₂Te₃.", "With spin–orbit coupling a gap in r²SCAN+rVV10 is usually too narrow, unless the bands are inverted, so it needn't be nearer the real one than the gap without."], "values": {"formation_energy_eV_per_atom": -0.548, "energy_above_hull_meV_per_atom": 5, "cohesive_energy_eV_per_atom": 2.05, "band_gap_eV": 0.8, "gap_is_direct": false, "least_direct_gap_eV": 0.94, "density_g_per_cm3": 3.33, "volume_Å3_per_atom": 36.63, "magnetic_order": "none", "formation_energy_with_spin_orbit_eV_per_atom": -0.538, "band_gap_with_spin_orbit_eV": 0.53, "least_direct_gap_with_spin_orbit_eV": 0.55, "dimensions_of_bonding": 3, "is_polar": false, "nearest_neighbours_Å": {"Li–Bi": 2.74, "K–K": 3.59}, "neighbours": {"K": "5 K (1 at 3.59, 2 at 3.94 and 2 at 4.13 Å), 4 Bi (1 at 3.67 and 3 at 3.76 Å) and 4 Li (2 at 3.98 and 2 at 4.03 Å)", "Li": "2 Bi at 2.74 Å (180° apart), 2 Li at 3.16 Å and 8 K (4 at 3.98 and 4 at 4.03 Å)", "Bi": "2 Li at 2.74 Å (71° apart) and 8 K (2 at 3.67 and 6 at 3.76 Å)"}, "lowest_mixture_of_other_formulas": [{"formula": "K3Bi", "space_group": "P6_3/mmc", "share_of_atoms": 0.5, "formation_energy_eV_per_atom": -0.507, "structure_is_from": "the Materials Project"}, {"formula": "KLi2Bi", "space_group": "Pmmn", "share_of_atoms": 0.5, "formation_energy_eV_per_atom": -0.599, "structure_is_by_analogy": true}], "energy_above_that_mixture_meV_per_atom": 5}, "structure": {"cell": {"a": 10.623, "b": 8.719, "c": 6.327}, "sites": [["K", "8g", 0.1689, 0.3654, 0.25], ["Li", "4a", 0, 0, 0], ["Bi", "4c", 0, 0.744, 0.25]], "relaxed_in": "r²SCAN+rVV10", "before_relaxation": {"source": "a calculated one from the Alexandria database", "space_group": "Cmcm", "cell": {"a": 10.799, "b": 8.813, "c": 6.426}, "sites": [["K", "8g", 0.1704, 0.3628, 0.25], ["Li", "4a", 0, 0, 0], ["Bi", "4c", 0, 0.7435, 0.25]]}}, "notes_on_the_results": {"notes": ["The relaxed crystal is itself among the listed phases, one from Alexandria.", "No moments survive from a start with parallel spins.", "The band gap is indirect, from the zone-boundary point k = (1, 0, 0) to Γ. The least direct gap lies at Γ. Here k is in the reciprocal axes of the conventional cell."], "on_the_method": {"known_error": "On compounds with a large volume per atom in our tests, it missed measured formation enthalpies by 0.06 eV per atom and volumes by 1.7% on average. Its competing phases and elements may have used any of our builds. Put on one zero, their energies agreed within 0.13 meV per atom in nine of ten, but about one magnetic run in fifty ended in another state."}}, "run_times": {"relaxation_and_ground_state": ["The learned potential PET-MAD, first guess at the structure, which DFT may not use (8 atoms): 11 s on 4 vCPUs (AMD EPYC).", "r²SCAN+rVV10 single point, 2 runs (8 atoms, 36 k-points): 6 s and 12 s (spin-polarised) on 4 vCPUs (Intel Xeon).", "r²SCAN+rVV10 relaxation, 2 runs (8 atoms): 8 s (72 k-points, 6 steps) and 9 s (144 k-points, 2 steps) on 16 vCPUs (Intel Xeon).", "r²SCAN+rVV10 single point with band energies (8 atoms, 105 k-points, bands at 96 k-points): 12 s on 16 vCPUs (Intel Xeon).", "r²SCAN+rVV10 single point with band energies (8 atoms, 105 k-points, bands at 8 k-points): 11 s on 4 vCPUs (Intel Xeon).", "r²SCAN+rVV10+SOC single point with band energies, 2 runs (8 atoms, 36 k-points): 7 s (with a search for the band edges over many further k-points) and 8 s (bands at 12 k-points) on 16 vCPUs (Intel Xeon).", "Together these used 14 vCPU-minutes."]}}